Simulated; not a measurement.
{"material": "amorphous Ta₀.₉Ti₀.₁O₂.₄₅ on GaN", "family": "amorphous insulators on GaN and silicon carbide", "design": {"channel": "GaN", "host": "Ta", "guest": "Ti", "share": 0.1, "nitrogen": 0}, "what": "one periodic stack of amorphous Ta₀.₉Ti₀.₁O₂.₄₅ and GaN(0001), with two interfaces", "formula": "Ga120Ta26Ti3H18N120O80", "method": "Quenched from the melt with the learned potential PET-MAD, and partly relaxed in r²SCAN with the channel's inner planes held. The barriers use this stack's line-up, HSE06 edges for the channel, and dielectric-dependent PBE0 edges for the vibrating glass. The channel is two mirrored halves, whose backs are capped with hydrogen and face each other across a gap.", "check_against_measurements": {"summary": "Barriers for holes were compared with 18 photoemission values from three groups, mostly of simple oxides on GaN. A change of insulator within one group's values was 0.63 eV off, against 1.03 eV for predicting no change, but among the metal oxides alone it was hardly better than predicting no change. Barriers for electrons failed the same check (1.6 eV off, no better than no change), and oxynitrides, the interface's own dipole and the other properties are unchecked.", "properties": {"barrier for holes": {"bar": "missed, with an error in a change of 0.63 eV, where 0.5 was allowed and predicting no change gives 1.03", "least_change_taken_as_resolved": "0.65 eV"}}, "failed": {"barrier for electrons": "an error in a change of 1.63 eV, against a bar of 0.50 and 1.60 for predicting no change"}}, "known_limit": "Against 12 measured cases on GaN and SiC, ten of this method's conduction edges were within about 0.8 eV, as often high as low. MgO's was about 3 eV too low, and that of an oxide of Al and Ti 1.5 eV too high. So a change in the barrier for electrons between insulators was no better than predicting none.", "caveats": ["By our own rule, a cell is partly crystallised if its cations' strongest Bragg peak is over half a perfect crystal's. Glassy ones have 0.15 to 0.4 of it, and some lie between.", "The hybrid's gaps of these glasses can miss those of real films by about 2 eV either way. Silica's is 9.9 eV against a measured 8.9 (Afanas'ev and Stesmans, 2000), and MgO's barriers on GaN are 2.3 eV for holes and 0.1 for electrons, against a measured 1.2 and 2.8 (Supardan and colleagues, 2019)."], "against_photoemission": "This very pair wasn't compared. In the check's Ta₂O₅ on GaN, the insulator's conduction edge over the channel's valence edge is 0.78 eV above one group's measured value, and the barrier for holes is 0.44 eV above one group's measured value. This design may miss by another amount.", "quench_ps": 13.8, "partly_crystallised": false, "strongest_bragg_peak_of_the_cations": 0.226, "barriers_ev": {"electrons": 1.166, "holes": 1.156}, "r2scan_gap_at_one_k_point_ev": 2.33, "largest_force_left_ev_angstrom": 0.074, "structure_from_learned_potential": {"lattice_angstrom": [[9.567, 5.524, 0.0], [-9.567, 5.524, 0.0], [0.0, 0.0, 45.46]], "sites_fractional": [["Ga", 0.0025, 0.5062, 0.62], ["Ga", 0.1754, 0.8427, 0.6167], ["Ga", 0.9994, 0.0075, 0.6177], ["Ga", 0.1664, 0.3368, 0.6178], ["Ga", 0.332, 0.67, 0.6169], ["Ga", 0.339, 0.1755, 0.6156], ["Ga", 0.5054, 0.5049, 0.616], ["Ga", 0.6654, 0.8383, 0.6164], ["Ga", 0.5047, 0.009, 0.6168], ["Ga", 0.6753, 0.3425, 0.6172], ["Ga", 0.8362, 0.6711, 0.6165], ["Ga", 0.8365, 0.1734, 0.6148], ["N", 0.1667, 0.6708, 0.6036], ["N", 0.3393, 0.0086, 0.6016], ["N", 0.1684, 0.1718, 0.6034], ["N", 0.3352, 0.5027, 0.6033], ["N", 0.4971, 0.8383, 0.603], ["N", 0.5084, 0.3413, 0.6027], ["N", 0.6712, 0.6738, 0.6026], ["N", 0.8316, 0.003, 0.6023], ["N", 0.6694, 0.1734, 0.6023], ["N", 0.8405, 0.507, 0.6026], ["N", 0.0049, 0.8415, 0.6046], ["N", 0.0029, 0.3418, 0.6029], ["Ga", 0.1659, 0.6664, 0.5605], ["Ga", 0.3344, 0.001, 0.5596], ["Ga", 0.1667, 0.1674, 0.5603], ["Ga", 0.3332, 0.5, 0.5603], ["Ga", 0.4992, 0.8341, 0.5601], ["Ga", 0.5017, 0.3344, 0.5599], ["Ga", 0.6675, 0.6676, 0.5599], ["Ga", 0.833, 1.0, 0.5598], ["Ga", 0.6666, 0.1675, 0.5598], ["Ga", 0.8348, 0.5005, 0.5602], ["Ga", 0.0009, 0.8346, 0.5607], ["Ga", 0.0008, 0.3354, 0.5602], ["N", 0.0, 0.5, 0.546], ["N", 0.1667, 0.8333, 0.546], ["N", 0.0, 0.0, 0.546], ["N", 0.1667, 0.3333, 0.546], ["N", 0.3333, 0.6667, 0.546], ["N", 0.3333, 0.1667, 0.546], ["N", 0.5, 0.5, 0.546], ["N", 0.6667, 0.8333, 0.546], ["N", 0.5, 0.0, 0.546], ["N", 0.6667, 0.3333, 0.546], ["N", 0.8333, 0.6667, 0.546], ["N", 0.8333, 0.1667, 0.546], ["Ga", 0.0, 0.5, 0.5029], ["Ga", 0.1667, 0.8333, 0.5029], ["Ga", 0.0, 0.0, 0.5029], ["Ga", 0.1667, 0.3333, 0.5029], ["Ga", 0.3333, 0.6667, 0.5029], ["Ga", 0.3333, 0.1667, 0.5029], ["Ga", 0.5, 0.5, 0.5029], ["Ga", 0.6667, 0.8333, 0.5029], ["Ga", 0.5, 0.0, 0.5029], ["Ga", 0.6667, 0.3333, 0.5029], ["Ga", 0.8333, 0.6667, 0.5029], ["Ga", 0.8333, 0.1667, 0.5029], ["N", 0.1667, 0.6667, 0.4889], ["N", 0.3333, 1.0, 0.4889], ["N", 0.1667, 0.1667, 0.4889], ["N", 0.3333, 0.5, 0.4889], ["N", 0.5, 0.8333, 0.4889], ["N", 0.5, 0.3333, 0.4889], ["N", 0.6667, 0.6667, 0.4889], ["N", 0.8333, 1.0, 0.4889], ["N", 0.6667, 0.1667, 0.4889], ["N", 0.8333, 0.5, 0.4889], ["N", 0.0, 0.8333, 0.4889], ["N", 1.0, 0.3333, 0.4889], ["Ga", 0.1667, 0.6667, 0.4458], ["Ga", 0.3333, 1.0, 0.4458], ["Ga", 0.1667, 0.1667, 0.4458], ["Ga", 0.3333, 0.5, 0.4458], ["Ga", 0.5, 0.8333, 0.4458], ["Ga", 0.5, 0.3333, 0.4458], ["Ga", 0.6667, 0.6667, 0.4458], ["Ga", 0.8333, 1.0, 0.4458], ["Ga", 0.6667, 0.1667, 0.4458], ["Ga", 0.8333, 0.5, 0.4458], ["Ga", 0.0, 0.8333, 0.4458], ["Ga", 1.0, 0.3333, 0.4458], ["N", 0.0, 0.5, 0.4317], ["N", 0.1667, 0.8333, 0.4317], ["N", 0.0, 0.0, 0.4317], ["N", 0.1667, 0.3333, 0.4317], ["N", 0.3333, 0.6667, 0.4317], ["N", 0.3333, 0.1667, 0.4317], ["N", 0.5, 0.5, 0.4317], ["N", 0.6667, 0.8333, 0.4317], ["N", 0.5, 0.0, 0.4317], ["N", 0.6667, 0.3333, 0.4317], ["N", 0.8333, 0.6667, 0.4317], ["N", 0.8333, 0.1667, 0.4317], ["Ga", 0.0, 0.5, 0.3887], ["Ga", 0.1667, 0.8333, 0.3887], ["Ga", 0.0, 0.0, 0.3887], ["Ga", 0.1667, 0.3333, 0.3887], ["Ga", 0.3333, 0.6667, 0.3887], ["Ga", 0.3333, 0.1667, 0.3887], ["Ga", 0.5, 0.5, 0.3887], ["Ga", 0.6667, 0.8333, 0.3887], ["Ga", 0.5, 0.0, 0.3887], ["Ga", 0.6667, 0.3333, 0.3887], ["Ga", 0.8333, 0.6667, 0.3887], ["Ga", 0.8333, 0.1667, 0.3887], ["N", 0.1667, 0.6667, 0.3746], ["N", 0.3333, 1.0, 0.3746], ["N", 0.1667, 0.1667, 0.3746], ["N", 0.3333, 0.5, 0.3746], ["N", 0.5, 0.8333, 0.3746], ["N", 0.5, 0.3333, 0.3746], ["N", 0.6667, 0.6667, 0.3746], ["N", 0.8333, 1.0, 0.3746], ["N", 0.6667, 0.1667, 0.3746], ["N", 0.8333, 0.5, 0.3746], ["N", 0.0, 0.8333, 0.3746], ["N", 1.0, 0.3333, 0.3746], ["H", 0.3333, 1.0, 0.3522], ["H", 0.1667, 0.1667, 0.3522], ["H", 0.3333, 0.5, 0.3522], ["H", 0.5, 0.8333, 0.3522], ["H", 0.6667, 0.6667, 0.3522], ["H", 0.6667, 0.1667, 0.3522], ["H", 0.8333, 0.5, 0.3522], ["H", 0.0, 0.8333, 0.3522], ["H", 1.0, 0.3333, 0.3522], ["Ga", 0.0015, 0.5038, 0.0019], ["Ga", 0.1688, 0.8393, 0.0048], ["Ga", 0.0019, 0.0005, 0.0005], ["Ga", 0.167, 0.3314, 0.0018], ["Ga", 0.332, 0.6652, 0.0014], ["Ga", 0.3335, 0.1631, 0.9978], ["Ga", 0.4986, 0.5004, 0.9986], ["Ga", 0.6691, 0.8314, 0.0006], ["Ga", 0.4963, 0.9958, 0.0004], ["Ga", 0.6677, 0.3339, 0.9991], ["Ga", 0.8358, 0.6698, 0.9997], ["Ga", 0.8338, 0.1706, 0.0002], ["N", 0.1682, 0.6692, 0.0151], ["N", 0.337, 0.0041, 0.0159], ["N", 0.17, 0.1644, 0.0144], ["N", 0.3331, 0.4986, 0.0146], ["N", 0.5018, 0.8313, 0.0139], ["N", 0.4996, 0.3331, 0.0118], ["N", 0.6664, 0.6629, 0.014], ["N", 0.8336, 0.003, 0.0137], ["N", 0.6644, 0.1651, 0.0133], ["N", 0.8322, 0.5015, 0.0142], ["N", 0.998, 0.8346, 0.0156], ["N", 0.0005, 0.3361, 0.0148], ["Ga", 0.167, 0.6665, 0.0579], ["Ga", 0.3346, 0.0018, 0.0579], ["Ga", 0.1677, 0.1657, 0.057], ["Ga", 0.3338, 0.4996, 0.0572], ["Ga", 0.5006, 0.8333, 0.057], ["Ga", 0.4996, 0.3331, 0.0559], ["Ga", 0.6665, 0.6655, 0.0569], ["Ga", 0.8335, 0.0006, 0.0569], ["Ga", 0.6664, 0.1666, 0.0567], ["Ga", 0.8327, 0.5004, 0.057], ["Ga", 0.9987, 0.8334, 0.0579], ["Ga", 0.0001, 0.3335, 0.0575], ["N", 0.0, 0.5, 0.0712], ["N", 0.1667, 0.8333, 0.0712], ["N", 0.0, 0.0, 0.0712], ["N", 0.1667, 0.3333, 0.0712], ["N", 0.3333, 0.6667, 0.0712], ["N", 0.3333, 0.1667, 0.0712], ["N", 0.5, 0.5, 0.0712], ["N", 0.6667, 0.8333, 0.0712], ["N", 0.5, 0.0, 0.0712], ["N", 0.6667, 0.3333, 0.0712], ["N", 0.8333, 0.6667, 0.0712], ["N", 0.8333, 0.1667, 0.0712], ["Ga", 0.0, 0.5, 0.1143], ["Ga", 0.1667, 0.8333, 0.1143], ["Ga", 0.0, 0.0, 0.1143], ["Ga", 0.1667, 0.3333, 0.1143], ["Ga", 0.3333, 0.6667, 0.1143], ["Ga", 0.3333, 0.1667, 0.1143], ["Ga", 0.5, 0.5, 0.1143], ["Ga", 0.6667, 0.8333, 0.1143], ["Ga", 0.5, 0.0, 0.1143], ["Ga", 0.6667, 0.3333, 0.1143], ["Ga", 0.8333, 0.6667, 0.1143], ["Ga", 0.8333, 0.1667, 0.1143], ["N", 0.1667, 0.6667, 0.1283], ["N", 0.3333, 1.0, 0.1283], ["N", 0.1667, 0.1667, 0.1283], ["N", 0.3333, 0.5, 0.1283], ["N", 0.5, 0.8333, 0.1283], ["N", 0.5, 0.3333, 0.1283], ["N", 0.6667, 0.6667, 0.1283], ["N", 0.8333, 1.0, 0.1283], ["N", 0.6667, 0.1667, 0.1283], ["N", 0.8333, 0.5, 0.1283], ["N", 0.0, 0.8333, 0.1283], ["N", 1.0, 0.3333, 0.1283], ["Ga", 0.1667, 0.6667, 0.1714], ["Ga", 0.3333, 1.0, 0.1714], ["Ga", 0.1667, 0.1667, 0.1714], ["Ga", 0.3333, 0.5, 0.1714], ["Ga", 0.5, 0.8333, 0.1714], ["Ga", 0.5, 0.3333, 0.1714], ["Ga", 0.6667, 0.6667, 0.1714], ["Ga", 0.8333, 1.0, 0.1714], ["Ga", 0.6667, 0.1667, 0.1714], ["Ga", 0.8333, 0.5, 0.1714], ["Ga", 0.0, 0.8333, 0.1714], ["Ga", 1.0, 0.3333, 0.1714], ["N", 0.0, 0.5, 0.1855], ["N", 0.1667, 0.8333, 0.1855], ["N", 0.0, 0.0, 0.1855], ["N", 0.1667, 0.3333, 0.1855], ["N", 0.3333, 0.6667, 0.1855], ["N", 0.3333, 0.1667, 0.1855], ["N", 0.5, 0.5, 0.1855], ["N", 0.6667, 0.8333, 0.1855], ["N", 0.5, 0.0, 0.1855], ["N", 0.6667, 0.3333, 0.1855], ["N", 0.8333, 0.6667, 0.1855], ["N", 0.8333, 0.1667, 0.1855], ["Ga", 0.0, 0.5, 0.2285], ["Ga", 0.1667, 0.8333, 0.2285], ["Ga", 0.0, 0.0, 0.2285], ["Ga", 0.1667, 0.3333, 0.2285], ["Ga", 0.3333, 0.6667, 0.2285], ["Ga", 0.3333, 0.1667, 0.2285], ["Ga", 0.5, 0.5, 0.2285], ["Ga", 0.6667, 0.8333, 0.2285], ["Ga", 0.5, 0.0, 0.2285], ["Ga", 0.6667, 0.3333, 0.2285], ["Ga", 0.8333, 0.6667, 0.2285], ["Ga", 0.8333, 0.1667, 0.2285], ["N", 0.1667, 0.6667, 0.2426], ["N", 0.3333, 1.0, 0.2426], ["N", 0.1667, 0.1667, 0.2426], ["N", 0.3333, 0.5, 0.2426], ["N", 0.5, 0.8333, 0.2426], ["N", 0.5, 0.3333, 0.2426], ["N", 0.6667, 0.6667, 0.2426], ["N", 0.8333, 1.0, 0.2426], ["N", 0.6667, 0.1667, 0.2426], ["N", 0.8333, 0.5, 0.2426], ["N", 0.0, 0.8333, 0.2426], ["N", 1.0, 0.3333, 0.2426], ["H", 0.3333, 1.0, 0.265], ["H", 0.1667, 0.1667, 0.265], ["H", 0.3333, 0.5, 0.265], ["H", 0.5, 0.8333, 0.265], ["H", 0.6667, 0.6667, 0.265], ["H", 0.6667, 0.1667, 0.265], ["H", 0.8333, 0.5, 0.265], ["H", 0.0, 0.8333, 0.265], ["H", 1.0, 0.3333, 0.265], ["O", 0.5323, 0.6605, 0.8522], ["O", 0.1671, 0.8554, 0.9646], ["O", 0.508, 0.8648, 0.8109], ["Ta", 0.9428, 0.3469, 0.7434], ["O", 0.2158, 0.7882, 0.9178], ["O", 0.967, 0.029, 0.6564], ["O", 0.138, 0.9691, 0.7524], ["O", 0.9851, 0.0018, 0.9598], ["O", 0.8003, 0.0392, 0.81], ["O", 0.9336, 0.5454, 0.9122], ["O", 0.8327, 0.3595, 0.707], ["Ta", 0.4972, 0.6523, 0.6769], ["O", 0.4541, 0.3002, 0.8203], ["O", 0.7472, 0.0859, 0.7038], ["Ta", 0.7152, 0.6712, 0.8639], ["O", 0.4792, 0.4504, 0.7439], ["Ta", 0.6868, 0.2, 0.6831], ["Ta", 0.1719, 0.6028, 0.7638], ["O", 0.2379, 0.8773, 0.6551], ["O", 0.5127, 0.987, 0.7601], ["O", 0.1721, 0.0265, 0.6927], ["O", 0.9691, 0.7194, 0.7086], ["Ta", 0.6433, 0.372, 0.8087], ["O", 0.0546, 0.4773, 0.8668], ["O", 0.0308, 0.289, 0.7072], ["Ta", 0.8559, 0.5465, 0.6868], ["O", 0.6134, 0.1718, 0.8095], ["O", 0.9652, 0.2036, 0.8584], ["O", 0.9973, 0.3275, 0.9162], ["Ta", 0.4129, 0.5998, 0.9338], ["O", 0.2826, 0.4855, 0.9067], ["O", 0.3556, 0.6467, 0.7549], ["Ta", 0.2984, 0.8227, 0.8252], ["O", 0.5652, 0.4729, 0.8712], ["O", 0.7039, 0.9859, 0.8674], ["Ti", 0.5047, 0.6274, 0.747], ["O", 0.4384, 0.5528, 0.8041], ["O", 0.341, 0.9494, 0.7148], ["Ta", 0.1639, 0.4832, 0.6844], ["O", 0.8576, 0.2079, 0.9591], ["Ta", 0.8511, 0.3617, 0.9354], ["O", 0.7575, 0.8085, 0.83], ["Ti", 0.5774, 0.739, 0.8104], ["O", 0.3166, 0.6391, 0.961], ["O", 0.2603, 0.3743, 0.8527], ["O", 0.3209, 0.6397, 0.658], ["Ta", 0.4445, 0.4538, 0.8386], ["O", 0.1545, 0.8294, 0.8491], ["O", 0.8369, 0.0028, 0.9197], ["O", 0.4519, 0.962, 0.9613], ["O", 0.364, 0.1851, 0.6552], ["O", 0.9924, 0.8217, 0.9133], ["Ta", 0.8173, 0.8309, 0.9323], ["O", 0.6959, 0.4904, 0.7086], ["O", 0.7055, 0.3408, 0.9591], ["Ta", 0.0872, 0.9213, 0.8737], ["O", 0.5386, 0.2071, 0.7025], ["O", 0.3333, 0.5219, 0.7022], ["O", 0.1097, 0.5427, 0.719], ["O", 0.3231, 0.9628, 0.8005], ["O", 0.6699, 0.5469, 0.8218], ["Ta", 0.8743, 0.013, 0.8456], ["Ta", 0.6543, 0.0575, 0.7888], ["Ta", 0.0058, 0.1676, 0.937], ["O", 0.6707, 0.3901, 0.7684], ["O", 0.828, 0.1771, 0.6554], ["O", 0.9574, 0.5007, 0.7633], ["O", 0.7277, 0.3587, 0.6569], ["O", 0.495, 0.0401, 0.9069], ["O", 0.7974, 0.1896, 0.7632], ["O", 0.6858, 0.8049, 0.961], ["Ta", 0.3357, 0.9859, 0.7555], ["O", 0.6889, 0.6871, 0.9068], ["Ta", 0.0425, 0.7084, 0.9371], ["O", 0.8675, 0.6295, 0.865], ["Ta", 0.1192, 0.3463, 0.8803], ["O", 0.7943, 0.3943, 0.8339], ["O", 0.9955, 0.526, 0.961], ["Ta", 0.5378, 0.9177, 0.888], ["O", 0.8346, 0.6439, 0.6563], ["O", 0.132, 0.3336, 0.6576], ["O", 0.3381, 0.1307, 0.9575], ["O", 0.6181, 0.8145, 0.6556], ["Ta", 0.0386, 0.9118, 0.7183], ["Ta", 0.9202, 0.1176, 0.6857], ["O", 0.8749, 0.7066, 0.9593], ["O", 0.1434, 0.2915, 0.9627], ["Ta", 0.3355, 0.987, 0.9352], ["O", 0.4798, 0.5105, 0.958], ["O", 0.1161, 0.1942, 0.9033], ["O", 0.5263, 0.0521, 0.6581], ["O", 0.1061, 0.3894, 0.7631], ["O", 0.022, 0.525, 0.662], ["O", 0.0659, 0.0355, 0.8453], ["O", 0.5946, 0.7117, 0.7127], ["O", 0.7643, 0.3137, 0.8965], ["O", 0.2002, 0.7779, 0.7569], ["O", 0.392, 0.8336, 0.862], ["Ta", 0.3471, 0.0347, 0.6776], ["Ti", 0.5577, 0.3497, 0.7354], ["O", 0.8764, 0.8734, 0.8758], ["O", 0.9182, 0.9852, 0.7148], ["O", 0.205, 0.6506, 0.8071], ["O", 0.5108, 0.7797, 0.9143], ["O", 0.4161, 0.1796, 0.7525], ["Ta", 0.8803, 0.4641, 0.8702], ["O", 0.239, 0.0251, 0.8973], ["O", 0.5176, 0.5208, 0.6566], ["O", 0.636, 0.7534, 0.7726]]}, "structure_after_r2scan": {"lattice_angstrom": [[9.567, 5.524, 0.0], [-9.567, 5.524, 0.0], [0.0, 0.0, 45.46]], "sites_fractional": [["Ga", 0.0001, 0.5017, 0.6196], ["Ga", 0.1729, 0.8381, 0.6164], ["Ga", 0.9963, 0.0035, 0.6181], ["Ga", 0.1658, 0.3345, 0.6163], ["Ga", 0.33, 0.6667, 0.6172], ["Ga", 0.335, 0.1706, 0.6161], ["Ga", 0.503, 0.5017, 0.6159], ["Ga", 0.6629, 0.834, 0.6169], ["Ga", 0.5013, 0.0049, 0.6165], ["Ga", 0.6729, 0.3378, 0.6171], ["Ga", 0.834, 0.6665, 0.617], ["Ga", 0.8338, 0.1688, 0.6156], ["N", 0.1646, 0.6665, 0.6035], ["N", 0.3366, 0.0052, 0.6016], ["N", 0.1654, 0.1673, 0.6033], ["N", 0.3348, 0.5015, 0.6028], ["N", 0.4955, 0.8348, 0.6033], ["N", 0.5051, 0.3367, 0.6032], ["N", 0.6698, 0.6702, 0.6028], ["N", 0.8292, 0.9993, 0.6025], ["N", 0.6675, 0.1695, 0.6024], ["N", 0.8379, 0.5028, 0.6027], ["N", 0.0023, 0.8376, 0.6049], ["N", 0.9995, 0.337, 0.6029], ["Ga", 0.1659, 0.6659, 0.5605], ["Ga", 0.3341, 0.0007, 0.5596], ["Ga", 0.1662, 0.1665, 0.5603], ["Ga", 0.3334, 0.5002, 0.5601], ["Ga", 0.4991, 0.8336, 0.5603], ["Ga", 0.5012, 0.3337, 0.5601], ["Ga", 0.6675, 0.6674, 0.5601], ["Ga", 0.8326, 0.9997, 0.56], ["Ga", 0.6666, 0.1671, 0.5599], ["Ga", 0.8346, 0.5002, 0.5602], ["Ga", 0.0003, 0.8341, 0.5609], ["Ga", 0.9998, 0.3346, 0.5602], ["N", 0.0, 0.5, 0.546], ["N", 0.1667, 0.8333, 0.546], ["N", 0.0, 0.0, 0.546], ["N", 0.1667, 0.3333, 0.546], ["N", 0.3333, 0.6667, 0.546], ["N", 0.3333, 0.1667, 0.546], ["N", 0.5, 0.5, 0.546], ["N", 0.6667, 0.8333, 0.546], ["N", 0.5, 0.0, 0.546], ["N", 0.6667, 0.3333, 0.546], ["N", 0.8333, 0.6667, 0.546], ["N", 0.8333, 0.1667, 0.546], ["Ga", 0.0, 0.5, 0.5029], ["Ga", 0.1667, 0.8333, 0.5029], ["Ga", 0.0, 0.0, 0.5029], ["Ga", 0.1667, 0.3333, 0.5029], ["Ga", 0.3333, 0.6667, 0.5029], ["Ga", 0.3333, 0.1667, 0.5029], ["Ga", 0.5, 0.5, 0.5029], ["Ga", 0.6667, 0.8333, 0.5029], ["Ga", 0.5, 0.0, 0.5029], ["Ga", 0.6667, 0.3333, 0.5029], ["Ga", 0.8333, 0.6667, 0.5029], ["Ga", 0.8333, 0.1667, 0.5029], ["N", 0.1667, 0.6667, 0.4889], ["N", 0.3333, 1.0, 0.4889], ["N", 0.1667, 0.1667, 0.4889], ["N", 0.3333, 0.5, 0.4889], ["N", 0.5, 0.8333, 0.4889], ["N", 0.5, 0.3333, 0.4889], ["N", 0.6667, 0.6667, 0.4889], ["N", 0.8333, 1.0, 0.4889], ["N", 0.6667, 0.1667, 0.4889], ["N", 0.8333, 0.5, 0.4889], ["N", 0.0, 0.8333, 0.4889], ["N", 1.0, 0.3333, 0.4889], ["Ga", 0.1667, 0.6667, 0.4458], ["Ga", 0.3333, 1.0, 0.4458], ["Ga", 0.1667, 0.1667, 0.4458], ["Ga", 0.3333, 0.5, 0.4458], ["Ga", 0.5, 0.8333, 0.4458], ["Ga", 0.5, 0.3333, 0.4458], ["Ga", 0.6667, 0.6667, 0.4458], ["Ga", 0.8333, 1.0, 0.4458], ["Ga", 0.6667, 0.1667, 0.4458], ["Ga", 0.8333, 0.5, 0.4458], ["Ga", 0.0, 0.8333, 0.4458], ["Ga", 1.0, 0.3333, 0.4458], ["N", 0.0, 0.5, 0.4317], ["N", 0.1667, 0.8333, 0.4317], ["N", 0.0, 0.0, 0.4317], ["N", 0.1667, 0.3333, 0.4317], ["N", 0.3333, 0.6667, 0.4317], ["N", 0.3333, 0.1667, 0.4317], ["N", 0.5, 0.5, 0.4317], ["N", 0.6667, 0.8333, 0.4317], ["N", 0.5, 0.0, 0.4317], ["N", 0.6667, 0.3333, 0.4317], ["N", 0.8333, 0.6667, 0.4317], ["N", 0.8333, 0.1667, 0.4317], ["Ga", 0.0, 0.5, 0.3887], ["Ga", 0.1667, 0.8333, 0.3887], ["Ga", 0.0, 0.0, 0.3887], ["Ga", 0.1667, 0.3333, 0.3887], ["Ga", 0.3333, 0.6667, 0.3887], ["Ga", 0.3333, 0.1667, 0.3887], ["Ga", 0.5, 0.5, 0.3887], ["Ga", 0.6667, 0.8333, 0.3887], ["Ga", 0.5, 0.0, 0.3887], ["Ga", 0.6667, 0.3333, 0.3887], ["Ga", 0.8333, 0.6667, 0.3887], ["Ga", 0.8333, 0.1667, 0.3887], ["N", 0.1667, 0.6667, 0.3746], ["N", 0.3333, 1.0, 0.3746], ["N", 0.1667, 0.1667, 0.3746], ["N", 0.3333, 0.5, 0.3746], ["N", 0.5, 0.8333, 0.3746], ["N", 0.5, 0.3333, 0.3746], ["N", 0.6667, 0.6667, 0.3746], ["N", 0.8333, 1.0, 0.3746], ["N", 0.6667, 0.1667, 0.3746], ["N", 0.8333, 0.5, 0.3746], ["N", 0.0, 0.8333, 0.3746], ["N", 1.0, 0.3333, 0.3746], ["H", 0.3333, 1.0, 0.3522], ["H", 0.1667, 0.1667, 0.3522], ["H", 0.3333, 0.5, 0.3522], ["H", 0.5, 0.8333, 0.3522], ["H", 0.6667, 0.6667, 0.3522], ["H", 0.6667, 0.1667, 0.3522], ["H", 0.8333, 0.5, 0.3522], ["H", 0.0, 0.8333, 0.3522], ["H", 1.0, 0.3333, 0.3522], ["Ga", 0.0008, 0.5009, 0.0025], ["Ga", 0.1678, 0.8372, 0.0051], ["Ga", 0.0004, 0.9971, 0.0004], ["Ga", 0.1669, 0.3297, 0.0026], ["Ga", 0.3351, 0.6635, 0.9996], ["Ga", 0.3315, 0.161, 0.9975], ["Ga", 0.4985, 0.4974, 0.9983], ["Ga", 0.6673, 0.8287, 0.9993], ["Ga", 0.4944, 0.9935, 0.9998], ["Ga", 0.6674, 0.3319, 0.9989], ["Ga", 0.8333, 0.6674, 0.0002], ["Ga", 0.833, 0.1683, 0.0004], ["N", 0.1702, 0.6672, 0.0144], ["N", 0.3362, 0.0025, 0.0157], ["N", 0.1683, 0.1612, 0.0145], ["N", 0.3336, 0.4971, 0.0145], ["N", 0.5018, 0.8306, 0.0135], ["N", 0.4989, 0.3299, 0.0118], ["N", 0.665, 0.6619, 0.014], ["N", 0.8322, 1.0, 0.0133], ["N", 0.6633, 0.1628, 0.0131], ["N", 0.8316, 0.4994, 0.0143], ["N", 0.9969, 0.8322, 0.0159], ["N", 0.9996, 0.3337, 0.0151], ["Ga", 0.1679, 0.6664, 0.0575], ["Ga", 0.3348, 0.002, 0.0578], ["Ga", 0.1675, 0.1651, 0.0571], ["Ga", 0.3341, 0.5, 0.0571], ["Ga", 0.5006, 0.8332, 0.0566], ["Ga", 0.4994, 0.3327, 0.0558], ["Ga", 0.6662, 0.6657, 0.0568], ["Ga", 0.8329, 0.9998, 0.0567], ["Ga", 0.6659, 0.1661, 0.0566], ["Ga", 0.8324, 0.5001, 0.0571], ["Ga", 0.9985, 0.8333, 0.058], ["Ga", 0.9999, 0.3332, 0.0577], ["N", 0.0, 0.5, 0.0712], ["N", 0.1667, 0.8333, 0.0712], ["N", 0.0, 0.0, 0.0712], ["N", 0.1667, 0.3333, 0.0712], ["N", 0.3333, 0.6667, 0.0712], ["N", 0.3333, 0.1667, 0.0712], ["N", 0.5, 0.5, 0.0712], ["N", 0.6667, 0.8333, 0.0712], ["N", 0.5, 0.0, 0.0712], ["N", 0.6667, 0.3333, 0.0712], ["N", 0.8333, 0.6667, 0.0712], ["N", 0.8333, 0.1667, 0.0712], ["Ga", 0.0, 0.5, 0.1143], ["Ga", 0.1667, 0.8333, 0.1143], ["Ga", 0.0, 0.0, 0.1143], ["Ga", 0.1667, 0.3333, 0.1143], ["Ga", 0.3333, 0.6667, 0.1143], ["Ga", 0.3333, 0.1667, 0.1143], ["Ga", 0.5, 0.5, 0.1143], ["Ga", 0.6667, 0.8333, 0.1143], ["Ga", 0.5, 0.0, 0.1143], ["Ga", 0.6667, 0.3333, 0.1143], ["Ga", 0.8333, 0.6667, 0.1143], ["Ga", 0.8333, 0.1667, 0.1143], ["N", 0.1667, 0.6667, 0.1283], ["N", 0.3333, 1.0, 0.1283], ["N", 0.1667, 0.1667, 0.1283], ["N", 0.3333, 0.5, 0.1283], ["N", 0.5, 0.8333, 0.1283], ["N", 0.5, 0.3333, 0.1283], ["N", 0.6667, 0.6667, 0.1283], ["N", 0.8333, 1.0, 0.1283], ["N", 0.6667, 0.1667, 0.1283], ["N", 0.8333, 0.5, 0.1283], ["N", 0.0, 0.8333, 0.1283], ["N", 1.0, 0.3333, 0.1283], ["Ga", 0.1667, 0.6667, 0.1714], ["Ga", 0.3333, 1.0, 0.1714], ["Ga", 0.1667, 0.1667, 0.1714], ["Ga", 0.3333, 0.5, 0.1714], ["Ga", 0.5, 0.8333, 0.1714], ["Ga", 0.5, 0.3333, 0.1714], ["Ga", 0.6667, 0.6667, 0.1714], ["Ga", 0.8333, 1.0, 0.1714], ["Ga", 0.6667, 0.1667, 0.1714], ["Ga", 0.8333, 0.5, 0.1714], ["Ga", 0.0, 0.8333, 0.1714], ["Ga", 1.0, 0.3333, 0.1714], ["N", 0.0, 0.5, 0.1855], ["N", 0.1667, 0.8333, 0.1855], ["N", 0.0, 0.0, 0.1855], ["N", 0.1667, 0.3333, 0.1855], ["N", 0.3333, 0.6667, 0.1855], ["N", 0.3333, 0.1667, 0.1855], ["N", 0.5, 0.5, 0.1855], ["N", 0.6667, 0.8333, 0.1855], ["N", 0.5, 0.0, 0.1855], ["N", 0.6667, 0.3333, 0.1855], ["N", 0.8333, 0.6667, 0.1855], ["N", 0.8333, 0.1667, 0.1855], ["Ga", 0.0, 0.5, 0.2285], ["Ga", 0.1667, 0.8333, 0.2285], ["Ga", 0.0, 0.0, 0.2285], ["Ga", 0.1667, 0.3333, 0.2285], ["Ga", 0.3333, 0.6667, 0.2285], ["Ga", 0.3333, 0.1667, 0.2285], ["Ga", 0.5, 0.5, 0.2285], ["Ga", 0.6667, 0.8333, 0.2285], ["Ga", 0.5, 0.0, 0.2285], ["Ga", 0.6667, 0.3333, 0.2285], ["Ga", 0.8333, 0.6667, 0.2285], ["Ga", 0.8333, 0.1667, 0.2285], ["N", 0.1667, 0.6667, 0.2426], ["N", 0.3333, 1.0, 0.2426], ["N", 0.1667, 0.1667, 0.2426], ["N", 0.3333, 0.5, 0.2426], ["N", 0.5, 0.8333, 0.2426], ["N", 0.5, 0.3333, 0.2426], ["N", 0.6667, 0.6667, 0.2426], ["N", 0.8333, 1.0, 0.2426], ["N", 0.6667, 0.1667, 0.2426], ["N", 0.8333, 0.5, 0.2426], ["N", 0.0, 0.8333, 0.2426], ["N", 1.0, 0.3333, 0.2426], ["H", 0.3333, 1.0, 0.265], ["H", 0.1667, 0.1667, 0.265], ["H", 0.3333, 0.5, 0.265], ["H", 0.5, 0.8333, 0.265], ["H", 0.6667, 0.6667, 0.265], ["H", 0.6667, 0.1667, 0.265], ["H", 0.8333, 0.5, 0.265], ["H", 0.0, 0.8333, 0.265], ["H", 1.0, 0.3333, 0.265], ["O", 0.5235, 0.6425, 0.8525], ["O", 0.1591, 0.8519, 0.9651], ["O", 0.5112, 0.8507, 0.8102], ["Ta", 0.9395, 0.3295, 0.7432], ["O", 0.2042, 0.7799, 0.9188], ["O", 0.9598, 0.0178, 0.6571], ["O", 0.1311, 0.9473, 0.7531], ["O", 0.9789, 0.9939, 0.9597], ["O", 0.801, 0.0322, 0.8114], ["O", 0.9297, 0.5396, 0.9126], ["O", 0.8217, 0.341, 0.7072], ["Ta", 0.4906, 0.6431, 0.6772], ["O", 0.4581, 0.2869, 0.8205], ["O", 0.7224, 0.059, 0.7034], ["Ta", 0.7036, 0.6591, 0.8656], ["O", 0.4688, 0.4324, 0.7437], ["Ta", 0.6766, 0.1849, 0.6831], ["Ta", 0.1668, 0.5821, 0.7645], ["O", 0.2335, 0.8641, 0.6548], ["O", 0.508, 0.9747, 0.7607], ["O", 0.1561, 0.9986, 0.6933], ["O", 0.9578, 0.6963, 0.71], ["Ta", 0.6467, 0.3644, 0.8085], ["O", 0.0578, 0.4725, 0.8675], ["O", 0.0148, 0.2634, 0.705], ["Ta", 0.8452, 0.5285, 0.6867], ["O", 0.6185, 0.1654, 0.8095], ["O", 0.977, 0.1963, 0.8603], ["O", 0.0014, 0.3263, 0.917], ["Ta", 0.4449, 0.6049, 0.9321], ["O", 0.301, 0.488, 0.9066], ["O", 0.3515, 0.6271, 0.7553], ["Ta", 0.2887, 0.8034, 0.8254], ["O", 0.5665, 0.4606, 0.8717], ["O", 0.7024, 0.993, 0.8683], ["Ti", 0.503, 0.6123, 0.7476], ["O", 0.436, 0.5357, 0.8044], ["O", 0.3372, 0.9338, 0.7148], ["Ta", 0.1576, 0.4704, 0.6833], ["O", 0.8568, 0.2045, 0.9595], ["Ta", 0.8496, 0.3559, 0.9351], ["O", 0.7522, 0.7979, 0.8325], ["Ti", 0.5767, 0.7242, 0.8108], ["O", 0.3466, 0.6439, 0.9597], ["O", 0.2602, 0.3627, 0.8529], ["O", 0.3173, 0.636, 0.6584], ["Ta", 0.4429, 0.4378, 0.8384], ["O", 0.1419, 0.7998, 0.8482], ["O", 0.8346, 0.0053, 0.9205], ["O", 0.444, 0.9599, 0.9607], ["O", 0.3462, 0.1688, 0.6559], ["O", 0.977, 0.8055, 0.9148], ["Ta", 0.8143, 0.8312, 0.9306], ["O", 0.6839, 0.4722, 0.7079], ["O", 0.7044, 0.3362, 0.9587], ["Ta", 0.062, 0.8817, 0.8735], ["O", 0.5261, 0.1917, 0.7019], ["O", 0.326, 0.509, 0.7014], ["O", 0.0971, 0.5175, 0.7194], ["O", 0.3152, 0.9425, 0.8004], ["O", 0.6678, 0.5381, 0.822], ["Ta", 0.8664, 0.0079, 0.8477], ["Ta", 0.6509, 0.0439, 0.7891], ["Ta", 0.0071, 0.1662, 0.938], ["O", 0.6652, 0.3779, 0.768], ["O", 0.8184, 0.1618, 0.6561], ["O", 0.9529, 0.4789, 0.7649], ["O", 0.7206, 0.3464, 0.6569], ["O", 0.4819, 0.0466, 0.9067], ["O", 0.7935, 0.1681, 0.7625], ["O", 0.6745, 0.7965, 0.9594], ["Ta", 0.3286, 0.968, 0.7554], ["O", 0.6586, 0.6723, 0.9092], ["Ta", 0.0335, 0.6983, 0.9393], ["O", 0.8738, 0.6373, 0.8661], ["Ta", 0.1305, 0.3471, 0.8823], ["O", 0.8014, 0.3965, 0.8341], ["O", 0.9946, 0.5189, 0.9615], ["Ta", 0.5338, 0.9285, 0.8881], ["O", 0.8305, 0.6328, 0.6566], ["O", 0.141, 0.3359, 0.6558], ["O", 0.3253, 0.1251, 0.957], ["O", 0.6161, 0.8064, 0.6562], ["Ta", 0.0253, 0.8873, 0.7198], ["Ta", 0.8971, 0.0867, 0.6874], ["O", 0.8665, 0.699, 0.9599], ["O", 0.1423, 0.2881, 0.9639], ["Ta", 0.3249, 0.9819, 0.935], ["O", 0.4874, 0.4994, 0.9579], ["O", 0.1251, 0.1969, 0.9057], ["O", 0.5168, 0.0429, 0.6575], ["O", 0.1022, 0.3664, 0.7619], ["O", 0.0153, 0.5128, 0.6616], ["O", 0.0403, 0.9957, 0.8458], ["O", 0.5879, 0.6976, 0.7133], ["O", 0.7696, 0.3094, 0.8955], ["O", 0.1978, 0.7562, 0.7562], ["O", 0.395, 0.8372, 0.8609], ["Ta", 0.336, 0.0207, 0.6779], ["Ti", 0.5471, 0.3316, 0.7352], ["O", 0.8541, 0.8589, 0.881], ["O", 0.9029, 0.9593, 0.7165], ["O", 0.2032, 0.6297, 0.807], ["O", 0.5066, 0.791, 0.9133], ["O", 0.4078, 0.162, 0.7523], ["Ta", 0.8865, 0.465, 0.8704], ["O", 0.2137, 0.9989, 0.8955], ["O", 0.5111, 0.5131, 0.6565], ["O", 0.6371, 0.7352, 0.7733]]}, "definitions": "The barrier for holes is the channel's valence edge less the insulator's, and that for electrons is the insulator's conduction edge less the channel's. By our own rule, the glass's valence edge passes over one filled level for every 20 anions, which in oxides usually puts it 0.2 to 0.7 eV under the highest, and with nitrogen can put it further. Its conduction edge passes over up to as many empty levels that are spread over fewer than ten atoms.", "run_times": ["r²SCAN and HSE06 on the channel's crystal (4 atoms): 11 s on 16 vCPUs (Intel Xeon).", "melt, quench and vibrations of the glass with PET-MAD, 6 runs (100 atoms): 1,506 to 2,053 s each on 4 vCPUs (AMD EPYC).", "r²SCAN relaxation of the glass in the DFT code, 6 runs (100 atoms): 267 to 587 s each on 16 vCPUs (AMD EPYC, Intel Xeon).", "levels of the glass in the DFT code, once with HSE06 and twice with dielectric-dependent PBE0, 6 runs (100 atoms): 223 to 721 s each on 16 vCPUs (AMD EPYC, Intel Xeon).", "melt and quench of the insulator on the channel with PET-MAD, 10 runs (277 atoms): 678 to 1,717 s each on 16 vCPUs (AMD EPYC, Intel Xeon).", "r²SCAN relaxation of the stack in the DFT code, 10 runs (367 atoms): 344 to 980 s each on 16 vCPUs (AMD EPYC, Intel Xeon)."]}